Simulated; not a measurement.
{"film": "Al3Sc", "face": "Al₃Sc(111)", "precursor": "ScBr3", "co_reactants": ["Al(CH3)3"], "about": "A calculated cycle of thermal atomic layer deposition (ALD), in growth on one face of the film itself, so it says nothing of nucleation on another material. Its values are calculated, and use a measurement only where they say so. The precursor and the process may never have been tried, and volatility wasn't calculated. * marks an adsorbed species, (g) a gas and (s) a solid. Formulas show which atoms are joined, and no multiple bonds.", "caveat": "In rev-vdW-DF2's tests of this slab with Cl, CO and an adatom, a finer k-mesh than the energies' moved an energy of adsorption by up to 0.03 eV (2.3%), a wider cell (where the site was the same) by 0.04 eV (2.8%), and more held layers by 0.11 eV (7.6%), where the percentages are of those energies' mean size.", "series": ["Thermal ALD on Al₃Sc(111) with Al(CH3)3, in which the metal's precursor changes", "Thermal ALD on Al₃Sc(111) from ScBr3, in which the co-reactant changes", "Thermal ALD from ScBr3 and Al(CH3)3, in which the film or its face changes"], "conditions": "ScBr3 at 10 Pa for 2 s, then Al(CH3)3 at 100 Pa for 10 s, each followed by 5 s in vacuum. Single ScBr3 units are in equilibrium with larger molecules, which are taken to land as such units with no barrier. Single Al(CH3)3 units are in equilibrium with larger molecules, which are taken to land as such units with no barrier.", "method": {"slab": "The slab was cut from the crystal at rev-vdW-DF2's lattice (a = 4.094 Å), and is 7.3 Å thick, with its lowest 50% of atoms held and Al and Sc outermost. In rev-vdW-DF2 it had the lowest surface energy of 9 endings of 5 low-index faces that aren't polar, each in its smallest cell, at chemical potentials midway between those of the film's equilibria with its two neighbouring solids.", "dft": "Plane-wave PAW DFT in our DFT code. Each adsorbed fragment and each step was calculated alone on a slab about 11 to 14 Å wide. Learned potentials proposed poses and paths, and rev-vdW-DF2 gave the structures and the adsorbates' harmonic vibrations. r²SCAN+rVV10, optB88-vdW and RPBE are single points on those. optB88-vdW is close kin to rev-vdW-DF2, so their agreement shows little. RPBE has no dispersion, and can leave a molecule unbound on those structures, which acts as a false barrier to its landing, so its kinetics means little for bulky precursors.", "network": "The steps were listed by rule: the loss of each ligand, the scissions of small fragments, chosen transfers of H and of ligands, and the ways to volatile products. A step outside that list may be faster. A metal complex or silane that any of our cycles doses is taken only in the pose in which it lands, even where a step makes it on the face. Some have a form that is lower by 0.2 to about 2 eV, so such a step can be far too slow. No step here joins C* to C2*, which can matter. The co-reactant by itself runs on all this cycle's steps, which depend on the precursor's ligands, so its own deposit, and whether growth counts as self-limited, can differ greatly between cycles on one face.", "rates": "Harmonic transition-state theory, on the adsorbates' own modes less a saddle's lowest, with those under 50 cm⁻¹ raised to that, and ideal gases with their full entropy. There's no tunnelling, and equivalent paths count once. Diffusion and a molecule's landing in its adsorbed state are assumed to have no barrier. An atom joins or leaves a solid, with no barrier, as a bare adatom. On a flat face a lone one usually lies well above the solid, so the last ligand may leave more easily at a real step or island. A metal atom can also do so with one of the face's O, as at a kink, and in a further run with one halogen. Either can give etching, which may or may not be real. Where DFT's layers of a compound film's own elements, or of Al or Zn, gather into islands, atoms also pass straight between those and the solids, which can speed etching as well as growth, though a step's values are a lone adatom's. Other atoms first have to leave theirs.", "simulation": "Our own mean-field rate equations, with 15 sites a nm² and nothing fitted to measurements, ran from the clean face for up to 100 cycles. Residues can go on building up for thousands, so even a growth that isn't marked as still changing may later fall, or stop. By-products never return, one with a metal, Si or B but no C or H leaves no faster than its vapour pressure in that functional allows (where it isn't also a reactant, and the calculated solids and 100 Pa of O2 can make it up; RPBE's is often many powers of ten above the others', and can give false etching), and the face keeps its structure. In a cycle, residues stay on top and block the face, and a solid that their chemical potentials favour is only noted. The precursor was also run by itself, on the steps that all its cycles on this face share, and once more with its metal's carbides, nitrides, oxides and phosphides free to grow and one atomic layer of the film within reach. Any carbon of its own can also become graphite, with no barrier, in a third such run, and in no other. In those three its own O, and its N except on a nitride, are crowded as its other fragments are. No other solid has a surface of its own, so the model can miss the growth of an oxide that ends a real window. The cycles ended sooner only where they repeated exactly, or were very slow to integrate. Any others are marked as still changing if their deposit varied by over 5% plus 0.005 atoms a nm² in the last 30, unless they swing. A swing's mean can depend on the time steps. The metal and each calculated compound of the film's two elements can grow, with no barrier to nucleation or to mixing, though a bare metal atom reaches a compound only through its pure solid, and one atomic layer of the earlier film can react in each cycle, or in the whole of a reactant's run by itself. Many windows rest on that depth. Bare foreign adatoms that are under 1e-20 a site name no solid, unless the face also holds islands of them, or bare carbon chains.", "crowding": "A fragment's binding weakens as in DFT's layers of it, or of one with the same two or more atoms other than H, and steeply beyond the densest, which a small cell can make too sharp for a large ligand. Any other, and NH3, is raised by the layer's spreading pressure times its van der Waals footprint, and if it's volatile by at most its binding. Any attraction in DFT's layers is left out, unless single atoms gather into islands. A gas with a calculated vapour pressure counts as volatile above 1e-4 Pa, a sharp switch that can itself start or stop the growth. Only this cycle's own layers lend their curves, so another cycle on this face may crowd the same fragment differently. A molecule that may lie on top of the layer takes almost no room, so one that evaporates slowly can pile up past a layer. A metal complex's saddle is raised as its reactants are, and any other by the mean of its two sides. There are no hydrogen bonds between unlike species, so NH3 and H2O are hindered too much. In 5678 of our rev-vdW-DF2 calculations of a fragment or a saddle in a layer of another, made after this rule was chosen, the mean rise was 0.52 eV, and 0.80 eV by this rule, whose mean error was 0.50 eV (77% of the rises' mean size). 40% of those layers were of O, CO, Cl or F, and 75% on pure metals. A full layer can jam, since a step's products need their whole size in it, which can give a false lack of growth. Growth can be very sensitive to those sizes: making one residue 7% smaller cut one cycle's a hundredfold, and giving fragments that differ only in H their own sizes, in place of one, moved some onsets by over 200 K, in several functionals alike. The model also assumes that H crowds only H, that bare metal atoms crowd only each other, that a co-reactant's own O, N, halogen, Si, B, Al or Zn species crowd only each other (but for O beside a halide or oxide precursor), and that all the rest crowd each other. In DFT's layers those groups do crowd each other. The assumption stands in for a real layer's defects and for reactions on top of it, so the groups' amounts can add up to more than a real face holds. One further run has a single group."}, "checks_against_measurements": ["This model missed our pass mark against published processes (70% of each outcome right, and temperatures within 50 K, better than guessing their median and 75% in order). So did an earlier version, whose cases guided its changes. It ran at its own doses, on flat faces, and is fitted to no case, but wasn't built blind to any. Growth counted, self-limited or not, at any temperature that the paper tried, unless one foreign solid stayed favoured. The figures are rev-vdW-DF2's. Its new cases are too few for a pass. Of 6 processes that grew the metal, it grew it in 3, but all of those are just old cases with one more dose. In 6 that grew an oxide or a nitride, it grew no metal, but nothing else either. For 7 precursors, its temperatures of decomposition were a mean 219 K from the published ones (42% of the absolute temperature; +162 K with its sign), or 120 K (23%; +40 K) if their carbon can become graphite, against 85 K for guessing their median. Many of the published ones are only upper bounds, and one is disputed. On the old cases, which are no test of the changes, it grew the metal in 19 of the 24 that did (RPBE in 4, and rev-vdW-DF2 in 2 if every adsorbate crowds every other), and wrongly in 3 of the 11 that didn't. It was off by 78 K (16%; +58 K) in 18 lowest reported temperatures of growth, against 47 K for guessing, and by 267 K (50%; +255 K) in 8 of decomposition, or 126 K (24%; +37 K) with graphite, against 86 K. Temperatures outside 50 to 650 °C count as those ends, and without graphite 9 of the 15 precursors didn't decompose below 650 °C. Most of the processes that grew the metal burn the ligands of Ru, Rh or Ir, and none confirms the model's growth from a chloride, or of a silicide or an aluminide.", "Against the tabulated enthalpies of 26 whole reactions of 12 precursors (halides, carbonyls and RuO₄), for each molecule of precursor, the mean absolute error was 1.57 eV (47% of the mean size) in rev-vdW-DF2, 1.59 (47%) in r²SCAN+rVV10, 1.94 (57%) in optB88-vdW and 1.76 (52%) in RPBE. Every one was too far uphill in every method, so the methods' spread doesn't show this error. VASP repeated three of them in all but RPBE, and was a further 0.05 to 0.36 eV uphill (2% to 13% of the error). In rev-vdW-DF2, 93 differences between them of over 0.3 eV (5.1 on average) were 15% off, and 95% had the right sign. So rev-vdW-DF2 missed our pass mark (0.5 eV and 15%). For 3 that burn two precursors' ligands, the mean absolute error was 5.53 eV (8.9% of the mean size) in rev-vdW-DF2, 4.46 (7.1%) in r²SCAN+rVV10, 5.67 (9.1%) in optB88-vdW and 4.88 (7.8%) in RPBE. So rev-vdW-DF2 missed our pass mark (the same).", "Against 15 barriers of small molecules on Ru, Rh, Ir and NiAl, derived from measurements (three are those of functionals that match molecular beams, one of them RPBE), the mean absolute error was 0.41 eV (46% of the mean size) in rev-vdW-DF2, 0.50 (55%) in r²SCAN+rVV10, 0.35 (39%) in optB88-vdW and 0.16 (18%) in RPBE. On average rev-vdW-DF2 put the 7 from the gas 0.56 eV (77%) too low, the 5 splittings on the surface 0.29 eV (31%) too low and the 3 recombinations 0.28 eV (22%) too high. In rev-vdW-DF2, 29 differences between them of over 0.2 eV (0.87 on average) were 58% off, and 86% had the right sign. So rev-vdW-DF2 missed our pass mark (0.2 eV and 25%, with differences under 50% off and 85% right in sign). RPBE met it. Trends between faces are barely tested. No measured case had a halogen, a precursor or a large ligand, or was on Mo or a silicide.", "Against 9 binding energies of H, O and small molecules on Ru, Rh and Ir, derived from measurements, the mean absolute error was 0.33 eV (29% of the mean size) in rev-vdW-DF2, 0.49 (43%) in r²SCAN+rVV10, 0.33 (29%) in optB88-vdW and 0.29 (25%) in RPBE. In rev-vdW-DF2, all of them were too strong. RPBE's error is mostly that of NH₃ and two alkanes, which it binds too weakly or not at all. In rev-vdW-DF2, 7 differences between them of over 0.2 eV (0.61 on average) were 25% off, and 100% had the right sign. So rev-vdW-DF2 missed our pass mark (0.2 eV and 25%, with differences under 50% off and 85% right in sign). Trends between faces are barely tested. No measured case had a halogen, a precursor or a large ligand, or was on Mo or a compound."], "this_network": {"fragments": 37, "steps": {"with a saddle": 53, "with no saddle on their lowest proposed path": 3, "with an estimated top": 1, "dropped, since a fragment of theirs falls apart by itself": 1}, "layers": 10}, "how_steps_are_given": "Each functional's list is the reaction energy and the barrier (electronic, in eV), and log10 of the rate constant per second at 200, 300 and 400 °C. All are for the bare face, and count from reactants that lie apart, so crowding changes them. A rate is the constant times each reactant's coverage, and a landing's is for one site at its dose's pressure. The bonds and the prefactor are rev-vdW-DF2's, and the prefactor goes with the electronic barrier at 300 °C. The lists of fastest steps rank only scissions, chosen transfers and desorption, and not additions or most other reverse steps, which may be faster.", "cycle": {"simulation": "rev-vdW-DF2's at 400 °C", "outcome": "the cycles deposit an excess of the co-reactant's metal, with solid C favoured; the co-reactant by itself, from the clean face, goes on depositing its own metal", "route": "A closed route for one unit of film, which doesn't run at any useful rate. It's pieced together from the commonest steps in any of that simulation's cycles, with a preference for taking up a co-reactant and for ordinary by-products.", "net": {"reaction": "6 Al(CH3)3(g) + 1/2 [ScBr3]2(g) → Al3Sc(s) + 3 Al(CH3)2Br(g) + 3 C2H4(g) + 6 CH4(g)", "electronic energy, and free energy at 200, 300 and 400 °C with each gas at 1 bar, in eV": {"rev-vdW-DF2": [-1.11, -3.31, -3.78, -4.22], "r²SCAN+rVV10": [-0.87, -3.07, -3.54, -3.98], "optB88-vdW": [-0.54, -2.74, -3.2, -3.64], "RPBE": [-1.17, -3.37, -3.84, -4.28]}, "agreement": "The functionals agree on the sign at 300 °C, where they differ by up to 0.64 eV, or 18% of its mean size.", "by_other_methods": {"about": "Enthalpy at 298 K, partly from measurement. The gases and the solid's free atoms are in each method, in Gaussians, with rev-vdW-DF2's vibrations. The atoms condense by their elements' measured enthalpies of sublimation (CRC Handbook, 2000), and a compound forms from its elements in rev-vdW-DF2. It has no spin–orbit coupling, whose lowering of a heavy atom would put deposition further downhill. No rate or simulation uses it. Against the tabulated enthalpies of 12 reductions of gaseous halides and oxides by H₂, the mean absolute error was 0.46 eV (20% of the mean size) in ωB97M-V, 0.55 (23%) in ωB97M(2) and 0.35 (15%) in CCSD(T). So ωB97M-V missed our pass mark (0.5 eV and 15%). On the 26 reactions by which the slabs' methods were checked, the mean absolute error was 0.72 eV (21% of the mean size) in ωB97M-V, 0.85 (25%) in ωB97M(2) and 0.32 (9.4%) in CCSD(T). On the 3 that burn ligands, the mean absolute error was 1.68 eV (2.7% of the mean size) in ωB97M-V, 1.68 (2.7%) in ωB97M(2) and 0.32 (2.1%) in CCSD(T) (on the 1 that gave a value). No scored case had Rh or Ir.", "enthalpy_at_25_°C_eV": {"CCSD(T)": -0.82, "ωB97M-V": -0.58, "ωB97M(2)": -0.66}}}, "doses": [{"dose": "ScBr3", "sum": "1/2 [ScBr3]2(g) → ScBr3*", "steps": [{"step": "[ScBr3]2(g) → 2 ScBr3*", "times": "1/2", "rev-vdW-DF2": [-4.5, 0.0, 3.5, 3.5, 3.3], "r²SCAN+rVV10": [-4.66, 0.0, 3.5, 3.5, 3.4], "optB88-vdW": [-4.59, 0.0, 3.5, 3.5, 3.4], "RPBE": [-2.47, 0.0, 3.5, 2.8, 1.2]}]}, {"dose": "Al(CH3)3", "sum": "6 Al(CH3)3(g) + ScBr3* → Al3Sc(s) + 3 Al(CH3)2Br(g) + 3 C2H4(g) + 6 CH4(g)", "steps": [{"step": "Al(CH3)3(g) → Al(CH3)3*", "times": "6", "rev-vdW-DF2": [-1.07, 0.0, 5.0, 4.9, 4.9], "r²SCAN+rVV10": [-1.15, 0.0, 5.0, 4.9, 4.9], "optB88-vdW": [-1.11, 0.0, 5.0, 4.9, 4.9], "RPBE": [-0.2, 0.0, 1.9, 1.7, 1.6]}, {"step": "Al(CH3)3* → Al(CH3)2* + CH3*", "times": "6", "rev-vdW-DF2": [-0.35, 0.21, 9.8, 10.2, 10.4], "r²SCAN+rVV10": [-0.42, 0.16, 10.3, 10.6, 10.8], "optB88-vdW": [-0.3, 0.25, 9.4, 9.8, 10.1], "RPBE": [-0.28, 0.3, 8.8, 9.4, 9.8], "bonds_at_the_saddle": "Al–C 2.40 Å", "log10_prefactor": 12.0}, {"step": "ScBr3* → ScBr2* + Br*", "rev-vdW-DF2": [0.66, 4.1, 5.6, 6.6], "r²SCAN+rVV10": [0.68, 0.87, 3.3, 4.9, 6.0], "optB88-vdW": [0.7, 0.81, 3.9, 5.4, 6.5], "RPBE": [0.65, 0.76, 4.5, 5.9, 6.9], "bonds_at_the_saddle": "Sc–Br 4.55 Å", "log10_prefactor": 12.5}, {"step": "Al(CH3)2* → Al(CH3)* + CH3*", "times": "3", "rev-vdW-DF2": [0.06, 0.84, 3.7, 5.2, 6.3], "r²SCAN+rVV10": [-0.02, 4.1, 5.6, 6.6], "optB88-vdW": [0.08, 0.87, 3.3, 4.9, 6.0], "RPBE": [0.09, 0.89, 3.2, 4.8, 5.9], "bonds_at_the_saddle": "Al–C 2.23 Å", "log10_prefactor": 12.6}, {"step": "Al(CH3)* → Al* + CH3*", "times": "3", "rev-vdW-DF2": [0.27, 1.21, 1.0, 3.1, 4.7], "r²SCAN+rVV10": [0.29, 1.36, -0.7, 1.8, 3.5], "optB88-vdW": [0.29, 1.19, 1.2, 3.3, 4.8], "RPBE": [0.53, 1.39, -0.9, 1.6, 3.3], "bonds_at_the_saddle": "Al–C 3.01 Å", "log10_prefactor": 13.8}, {"step": "CH3* → CH2* + H*", "times": "6", "rev-vdW-DF2": [-0.32, 0.99, 3.8, 5.4, 6.5], "r²SCAN+rVV10": [-0.38, 1.02, 3.5, 5.1, 6.3], "optB88-vdW": [-0.34, 1.04, 3.2, 4.9, 6.1], "RPBE": [-0.17, 1.11, 2.5, 4.3, 5.6], "bonds_at_the_saddle": "C–H 1.59 Å", "log10_prefactor": 14.1}, {"step": "CH2* → CH* + H*", "times": "6", "rev-vdW-DF2": [0.47, 1.29, 1.1, 3.2, 4.7], "r²SCAN+rVV10": [0.41, 1.38, 0.0, 2.3, 4.0], "optB88-vdW": [0.41, 1.29, 1.0, 3.2, 4.7], "RPBE": [0.58, 1.33, 0.6, 2.8, 4.4], "bonds_at_the_saddle": "C–H 1.71 Å", "log10_prefactor": 14.5}, {"step": "2 CH* → C2H2*", "times": "3", "rev-vdW-DF2": [-0.45, 0.61, 6.1, 7.3, 8.1], "r²SCAN+rVV10": [-0.24, 0.81, 3.9, 5.5, 6.5], "optB88-vdW": [-0.34, 0.67, 5.4, 6.7, 7.6], "RPBE": [-0.64, 0.54, 6.8, 7.9, 8.6], "bonds_at_the_saddle": "C–C 2.39 Å", "log10_prefactor": 12.6}, {"step": "C2H2* + H* → CH2CH*", "times": "3", "rev-vdW-DF2": [0.28, 0.72, 5.4, 6.8, 7.7], "r²SCAN+rVV10": [0.3, 0.78, 4.7, 6.2, 7.2], "optB88-vdW": [0.32, 0.78, 4.8, 6.2, 7.3], "RPBE": [0.27, 0.73, 5.3, 6.6, 7.6], "bonds_at_the_saddle": "C–H 1.44 Å", "log10_prefactor": 13.1}, {"step": "CH2CH* + H* → C2H4*", "times": "3", "rev-vdW-DF2": [-0.2, 0.81, 4.3, 5.8, 6.9], "r²SCAN+rVV10": [-0.21, 0.88, 3.6, 5.2, 6.4], "optB88-vdW": [-0.18, 0.85, 3.9, 5.5, 6.6], "RPBE": [-0.33, 0.76, 4.8, 6.3, 7.3], "bonds_at_the_saddle": "C–H 1.74 Å", "log10_prefactor": 13.0}, {"step": "C2H4* → C2H4(g)", "times": "3", "rev-vdW-DF2": [0.99, 0.99, 6.5, 8.3, 9.5], "r²SCAN+rVV10": [1.14, 1.14, 4.9, 6.9, 8.3], "optB88-vdW": [0.96, 0.96, 6.8, 8.5, 9.7], "RPBE": [0.26, 0.26, 13.0, 13.1, 13.1], "log10_prefactor": 17.0}, {"step": "ScBr2* → ScBr* + Br*", "rev-vdW-DF2": [0.84, 0.92, 2.7, 4.4, 5.6], "r²SCAN+rVV10": [0.9, 1.03, 1.6, 3.5, 4.8], "optB88-vdW": [0.88, 0.93, 2.6, 4.3, 5.5], "RPBE": [0.88, 0.94, 2.5, 4.3, 5.5], "bonds_at_the_saddle": "Sc–Br 4.42 Å", "log10_prefactor": 12.5}, {"step": "ScBr* → Sc* + Br*", "rev-vdW-DF2": [0.92, 1.0, 1.8, 3.7, 5.0], "r²SCAN+rVV10": [1.03, 1.15, 0.2, 2.4, 3.9], "optB88-vdW": [0.96, 1.01, 1.7, 3.5, 4.9], "RPBE": [1.0, 1.06, 1.2, 3.2, 4.5], "bonds_at_the_saddle": "Sc–Br 4.33 Å", "log10_prefactor": 12.5}, {"step": "Al(CH3)2* + Br* → Al(CH3)2Br*", "times": "3", "rev-vdW-DF2": [0.26, 0.45, 7.6, 8.5, 9.1], "r²SCAN+rVV10": [0.29, 0.51, 7.0, 8.0, 8.6], "optB88-vdW": [0.2, 0.4, 8.3, 9.0, 9.5], "RPBE": [0.17, 0.39, 8.4, 9.1, 9.6], "bonds_at_the_saddle": "Al–Br 2.61 Å", "log10_prefactor": 12.5}, {"step": "Al(CH3)2Br* → Al(CH3)2Br(g)", "times": "3", "rev-vdW-DF2": [1.47, 1.47, 2.5, 5.1, 6.8], "r²SCAN+rVV10": [1.53, 1.53, 1.8, 4.5, 6.4], "optB88-vdW": [1.52, 1.52, 2.0, 4.6, 6.5], "RPBE": [0.6, 0.6, 11.8, 12.7, 13.1], "log10_prefactor": 18.0}, {"step": "Sc* → Sc(s)", "reaction_energy_eV": {"rev-vdW-DF2": -0.43, "r²SCAN+rVV10": -0.4, "optB88-vdW": -0.45, "RPBE": -0.41}}, {"step": "1/2 Sc(s) + Al* → 1/2 ScAl2(s)", "times": "2", "reaction_energy_eV": {"rev-vdW-DF2": -0.8, "r²SCAN+rVV10": -0.86, "optB88-vdW": -0.74, "RPBE": -0.82}}, {"step": "ScAl2(s) + Al* → Al3Sc(s)", "reaction_energy_eV": {"rev-vdW-DF2": -0.48, "r²SCAN+rVV10": -0.39, "optB88-vdW": -0.41, "RPBE": -0.42}}, {"step": "ScBr2* + CH3* → Sc(CH3)Br2*", "times": "6", "rev-vdW-DF2": [-0.13, 0.45, 8.6, 9.4, 9.9], "r²SCAN+rVV10": [-0.1, 0.52, 7.9, 8.8, 9.4], "optB88-vdW": [-0.16, 0.46, 8.5, 9.3, 9.9], "RPBE": [-0.1, 0.51, 7.9, 8.8, 9.5], "bonds_at_the_saddle": "Sc–C 3.07 Å", "log10_prefactor": 13.4}, {"step": "Sc(CH3)Br2* + H* → ScBr2* + CH4*", "times": "6", "note": "Its top is the highest of several saddles.", "rev-vdW-DF2": [0.08, 0.82, 4.6, 6.2, 7.2], "r²SCAN+rVV10": [0.12, 0.89, 3.9, 5.5, 6.7], "optB88-vdW": [0.12, 0.87, 4.0, 5.7, 6.8], "RPBE": [-0.22, 0.74, 5.5, 6.9, 7.8], "bonds_at_the_saddle": "Sc–C 2.29 Å, C–H 1.64 Å", "log10_prefactor": 13.4}, {"step": "CH4* → CH4(g)", "times": "6", "rev-vdW-DF2": [0.19, 0.19, 11.5, 11.7, 11.8], "r²SCAN+rVV10": [0.2, 0.2, 11.3, 11.5, 11.7], "optB88-vdW": [0.21, 0.21, 11.3, 11.5, 11.6], "RPBE": [-0.1, 0.0, 13.0, 13.1, 13.1], "log10_prefactor": 13.3}]}]}, "competing_reactions": {"fastest_steps_of_each_reactant_and_ligand": {"ScBr3*": [{"step": "ScBr3* → ScBr2* + Br*", "values": "as above"}, {"step": "Al(CH3)3* + ScBr3* → Al(CH3)3Br* + ScBr2*", "note": "Its top is the highest of several saddles.", "rev-vdW-DF2": [1.06, 1.06, 2.6, 4.6, 6.1], "r²SCAN+rVV10": [1.13, 1.13, 1.8, 4.0, 5.6], "optB88-vdW": [1.05, 1.05, 2.7, 4.7, 6.2], "RPBE": [0.9, 0.9, 4.3, 6.1, 7.3], "bonds_at_the_saddle": "Sc–Br 2.75 Å, Al–Br 3.45 Å", "log10_prefactor": 14.0}, {"step": "ScBr3* + Al* → ScBr2* + AlBr*", "rev-vdW-DF2": [0.81, 0.95, 2.4, 4.2, 5.4], "r²SCAN+rVV10": [0.77, 0.95, 2.4, 4.1, 5.4], "optB88-vdW": [0.86, 0.98, 2.1, 3.9, 5.2], "RPBE": [0.48, 0.71, 4.9, 6.3, 7.2], "bonds_at_the_saddle": "Sc–Br 4.57 Å, Br–Al 2.36 Å", "log10_prefactor": 12.5}, {"step": "ScBr3* → ScBr3(g)", "rev-vdW-DF2": [3.21, 3.21, -15.8, -10.0, -6.0], "r²SCAN+rVV10": [3.36, 3.36, -17.4, -11.3, -7.1], "optB88-vdW": [3.29, 3.29, -16.6, -10.7, -6.5], "RPBE": [1.97, 1.97, -2.6, 0.9, 3.3], "log10_prefactor": 18.3}], "Al(CH3)3*": [{"step": "Al(CH3)3* → Al(CH3)2* + CH3*", "values": "as above"}, {"step": "Al(CH3)3* → Al(CH3)3(g)", "rev-vdW-DF2": [1.07, 1.07, 6.8, 8.6, 9.9], "r²SCAN+rVV10": [1.15, 1.15, 5.9, 7.9, 9.3], "optB88-vdW": [1.11, 1.11, 6.4, 8.3, 9.6], "RPBE": [0.2, 0.2, 13.0, 13.1, 13.1], "log10_prefactor": 18.1}, {"step": "Al(CH3)3* + ScBr3* → Al(CH3)3Br* + ScBr2*", "values": "as above"}], "CH3*": [{"step": "CH3* → CH2* + H*", "values": "as above"}, {"step": "CH3* → CH3(g)", "rev-vdW-DF2": [2.17, 2.17, -5.7, -1.9, 0.8], "r²SCAN+rVV10": [2.07, 2.07, -4.6, -1.0, 1.6], "optB88-vdW": [2.15, 2.15, -5.4, -1.6, 1.0], "RPBE": [1.66, 1.66, -0.2, 2.7, 4.6], "log10_prefactor": 17.2}]}, "the_precursor_alone": {"about": "One dose and purge of the precursor on the clean face at 400 °C, in rev-vdW-DF2's simulation.", "gases_given_off_less_taken_up_per_nm2": {"[ScBr3]2(g)": -1.1, "ScBr3(g)": -0.4, "AlBr(g)": 0.038}, "left_on_each_nm2": {"ScBr3*": 2.5, "Al*": 0.26}, "one_of_its_routes": "[ScBr3]2(g) → 2 ScBr3*", "steps": [{"step": "[ScBr3]2(g) → 2 ScBr3*", "values": "as above"}]}, "by_thermodynamics": {"about": "Each reactant's most favourable overall reaction by itself or with the film, whatever its rate, among the calculated solids and this network's gases, by rev-vdW-DF2's free energy at 300 °C.", "ScBr3": {"reaction": "[ScBr3]2(g) → 2 ScBr3(s)", "electronic energy, and free energy at 200, 300 and 400 °C with each gas at 1 bar, in eV": {"rev-vdW-DF2": [-2.66, -1.45, -1.22, -0.98], "r²SCAN+rVV10": [-3.05, -1.84, -1.6, -1.37], "optB88-vdW": [-3.05, -1.84, -1.6, -1.37], "RPBE": [-0.47, 0.73, 0.97, 1.2]}, "agreement": "The functionals disagree on the sign at 300 °C, where they differ by up to 2.57 eV, or 191% of its mean size."}, "Al(CH3)3": {"reaction": "Al3Sc(s) + Al(CH3)3(g) → Al4C3(s) + ScH2(s) + 7/2 H2(g)", "electronic energy, and free energy at 200, 300 and 400 °C with each gas at 1 bar, in eV": {"rev-vdW-DF2": [-0.55, -2.01, -2.15, -2.3], "r²SCAN+rVV10": [-0.65, -2.11, -2.25, -2.4], "optB88-vdW": [-0.97, -2.43, -2.57, -2.72], "RPBE": [1.2, -0.26, -0.4, -0.55]}, "agreement": "The functionals agree on the sign at 300 °C, where they differ by up to 2.17 eV, or 118% of its mean size."}}, "decomposition_in_the_gas": {"method": "Single points in Gaussian bases in our DFT code, on PBE0-D3(BJ) structures, for the single steps that a search with the learned potential OrbMol-v2 found likeliest. Saddles have transition-state theory's rates, and bonds that break without one a ceiling, from rejoining at every collision. The rates are for 10 Pa of the vapour in 100 Pa of N2, and are forward ones alone, so less is lost where the products rejoin. Surfaces, chains and routes of several steps aren't counted, and can be far faster. Against 5 measured rates of silanes' and aluminium alkyls' eliminations at high pressure, the rates were off by a mean factor of 18.1 in ωB97M-V, 19.8 in PBE0-D3(BJ) and 86.0 in r²SCAN-D4. As free-energy barriers, in ωB97M-V, 8 differences between them of over 0.2 eV (0.68 on average) were 29% off, and 100% had the right sign. So ωB97M-V missed our pass mark (tenfold, with differences under 50% off and 85% right in sign). No transition metal's rate was checked, nor the slowing at low pressure. These rates aren't in the simulation.", "ScBr3": {"fastest_at_400_°C": "ScBr3 → ScBr2 + Br", "doubts": ["Some of these results are doubtful; see the notes after them."], "log10 of the calculated channels' forward rate per second at 200, 300 and 400 °C": {"ωB97M-V": [-34.6, -25.2, -18.7], "PBE0-D3(BJ)": [-36.3, -26.6, -19.9], "r²SCAN-D4": [-37.4, -27.5, -20.7], "ωB97M(2)": [-37.2, -27.4, -20.6], "CCSD(T)": [-40.9, -30.4, -23.1]}, "notes_on_the_results": {"doubts": ["These are the rates of the route through single ScBr3 alone, and neither the vapour's rate nor a ceiling on it: at 300 °C it's mostly oligomers, which may decompose far faster by themselves.", "The splitting of Sc2Br6 isn't counted as decomposition. In ωB97M-V, under 0.1% of the formula units in 10 Pa are single ScBr3 at 100 °C, and 17.3% at 400 °C. The total lacks their reactions with each other, and the oligomers' own channels."]}}, "Al(CH3)3": {"fastest_at_400_°C": "Al(CH3)3 → Al(CH3)2 + CH3", "log10 of a ceiling on the calculated channels' forward rate per second at 200, 300 and 400 °C": {"ωB97M-V": [-21.6, -14.8, -9.9], "PBE0-D3(BJ)": [-18.9, -12.6, -8.1], "r²SCAN-D4": [-17.6, -11.4, -7.1], "ωB97M(2)": [-21.1, -14.3, -9.6], "CCSD(T)": [-20.3, -13.7, -9.0]}}}}, "simulated_growth": {"about": "Simulated every 25 °C. Growth is the metal's atoms a nm² in the last cycle, and counts from 0.15. It's unlimited, as in chemical vapour deposition, if it's over 30 or if a dose of the precursor by itself still deposits over a quarter as much after 200 to 1,900 s of it, on the shared steps, which lack any traps or routes that this cycle's add. That deposit may then still be changing, by tenfold or more. What one reactant deposits otherwise is named at about that share, and etching is a net loss of the metal. Such rates assume an endless supply of gas. Self-limited growth needn't be saturated, since the cycle may clear the residues that stop a reactant by itself. A window is where growth is self-limited, the metal's share of the deposit is within 9 at.% of the film's, the precursor doesn't go on depositing with its residues, and no foreign solid is named. One is named only if it's favoured at the end of every dose (in unlimited growth, of the precursor's), among the elements and the incomplete set of compounds, nearly all binary, that were calculated. The face also has to hold over one atom a nm² of each of its foreign elements, even if only in whole ligands, so a solid may be favoured within a window too. Of several, the one that gains most for each of its atoms is named, though another may be more stable. All four functionals put every checked deposition from a halide, a carbonyl or RuO4 too far uphill, by about half of its enthalpy's mean size, so a lack of growth, or etching, may be false even where they agree.", "doubt": "In rev-vdW-DF2 ScBr3's dose is over 10,000 times its vapour pressure at 50 to 325 °C, so it would probably just condense there. The model doesn't let it, so any growth there may be false.", "rev-vdW-DF2": {"outcomes": {"50 to 75 °C": "no growth of Al3Sc, with solid Sc4C3 favoured", "100 to 325 °C": "no growth of Al3Sc, with solid C favoured", "350 °C": "no growth of Al3Sc, with solid C favoured; the co-reactant by itself, from the clean face, goes on depositing its own metal", "375 to 650 °C": "the cycles deposit an excess of the co-reactant's metal, with solid C favoured; the co-reactant by itself, from the clean face, goes on depositing its own metal"}, "°C": [100, 150, 200, 250, 300, 350, 400], "Sc in a cycle": [0, 0, 0, 0, 0, 0, 0], "Al in a cycle": [0, 0, 0, 0, 0, 0.39, 1.9], "Sc from the precursor alone": [0, 0, 0, 0, 0, 0, 0], "atoms from Al(CH3)3 alone, in one dose after a long exposure of the clean face": [0, 0, 0, 0, 0, 0.25, 0.64], "still_changing_in_the_last_cycle": "375 to 550 °C", "at_350_°C_where_the_cycles_give_no_growth": {"left_on_each_nm2": {"Al*": 14, "C2*": 6.8, "Al(CH3)*": 6.6, "C*": 0.17}}}, "r²SCAN+rVV10": {"outcomes": {"50 to 75 °C": "no growth of Al3Sc, with solid Sc4C3 favoured", "100 to 250 °C": "no growth of Al3Sc, with solid C favoured", "275 to 300 °C": "no growth of Al3Sc, with solid C favoured; the co-reactant by itself, from the clean face, goes on depositing its own metal", "325 to 650 °C": "the cycles deposit an excess of the co-reactant's metal, with solid C favoured; the co-reactant by itself, from the clean face, goes on depositing its own metal"}, "°C": [100, 150, 200, 250, 300, 350, 400], "Sc in a cycle": [0, 0, 0, 0, 0, 0, 0], "Al in a cycle": [0, 0, 0, 0.044, 0.8, 8.8, 26], "Sc from the precursor alone": [0, 0, 0, 0, 0, 0, 0], "atoms from Al(CH3)3 alone, in one dose after a long exposure of the clean face": [0, 0, 0, 0, 0.8, 8.3, 7.9], "still_changing_in_the_last_cycle": "375 to 575 °C", "at_300_°C_where_the_cycles_give_no_growth": {"left_on_each_nm2": {"Al*": 14, "C2*": 6.3, "Al(CH3)*": 3.5, "C*": 1.0}}}, "optB88-vdW": {"outcomes": {"50 to 100 °C": "no growth of Al3Sc, with solid Sc4C3 favoured", "125 to 325 °C": "no growth of Al3Sc, with solid C favoured", "350 to 375 °C": "no growth of Al3Sc, with solid C favoured; the co-reactant by itself, from the clean face, goes on depositing its own metal", "400 to 650 °C": "the cycles deposit an excess of the co-reactant's metal, with solid C favoured; the co-reactant by itself, from the clean face, goes on depositing its own metal"}, "°C": [100, 150, 200, 250, 300, 350, 400], "Sc in a cycle": [0, 0.0072, 0, 0, 0, 0, 0], "Al in a cycle": [0, 0.022, 0, 0, 0, 0.26, 1.6], "Sc from the precursor alone": [0, 0, 0, 0, 0, 0, 0], "atoms from Al(CH3)3 alone, in one dose after a long exposure of the clean face": [0, 0, 0, 0, 0, 0.18, 0.99], "still_changing_in_the_last_cycle": "175 and 400 to 625 °C", "at_375_°C_where_the_cycles_give_no_growth": {"left_on_each_nm2": {"Al*": 14, "C2*": 6.8, "Al(CH3)*": 6.6, "C*": 0.25}}}, "RPBE": {"outcomes": {"50 to 100 °C": "no growth of Al3Sc", "125 to 250 °C": "no growth of Al3Sc, with solid C favoured", "275 °C": "no growth of Al3Sc, with solid C favoured; the co-reactant by itself, from the clean face, goes on depositing its own metal", "300 to 425 °C": "growth, with solid C favoured; the co-reactant by itself, from the clean face, goes on depositing its own metal", "450 to 550 °C": "growth, with solid C favoured; a dose converts or removes nearly all of the main solid within reach, so the amounts may depend on that assumed depth; the co-reactant by itself, from the clean face, goes on depositing its own metal", "575 to 600 °C": "growth, with solid C favoured; the co-reactant by itself, from the clean face, goes on depositing its own metal", "625 to 650 °C": "growth, off the film's composition, with solid C favoured; a dose converts or removes nearly all of the main solid within reach, so the amounts may depend on that assumed depth; the co-reactant by itself, from the clean face, goes on depositing its own metal"}, "°C": [100, 150, 200, 250, 300, 350, 400], "Sc in a cycle": [0, 0.016, 0.066, 0.06, 0.17, 0.32, 0.43], "Al in a cycle": [0, 0.035, 0.2, 0.18, 0.55, 0.97, 1.3], "Sc from the precursor alone": [0, 0, 0, 0, 0, 0, 0], "atoms from Al(CH3)3 alone, in one dose after a long exposure of the clean face": [0, 0, 0, 0.15, 0.63, 1.7, 2.5], "at_275_°C_where_the_cycles_give_no_growth": {"left_on_each_nm2": {"Al*": 14, "C*": 0.85}, "most_limiting_step": "Al(CH3)Br2* → Al(CH3)Br2(g), in the dose and purge of ScBr3. Its barrier on the bare face is 0.94 eV. Made ten times faster both ways, it raises the growth a few cycles later from 0.094 to 0.17, the most of 17 tried that pile up no residue. Over the last 20 of 200 more cycles the mean growth is 0.15 with that haste, and 0.094 without."}}, "rev-vdW-DF2, if every adsorbate crowds every other": {"50 to 175 °C": "no growth of Al3Sc", "200 to 250 °C": "no growth of Al3Sc, with solid C favoured", "275 °C": "no growth of Al3Sc, with solid C favoured; the co-reactant by itself, from the clean face, goes on depositing its own metal", "300 to 375 °C": "the cycles deposit an excess of the co-reactant's metal, with solid C favoured; the co-reactant by itself, from the clean face, goes on depositing its own metal", "400 to 425 °C": "growth, off the film's composition, with solid C favoured; the co-reactant by itself, from the clean face, goes on depositing its own metal", "450 to 650 °C": "growth, off the film's composition, with solid C favoured; a dose converts or removes nearly all of the main solid within reach, so the amounts may depend on that assumed depth; the co-reactant by itself, from the clean face, goes on depositing its own metal"}, "rev-vdW-DF2, if a metal atom can join or leave the film with one halogen, as at a kink": {"50 to 75 °C": "no growth of Al3Sc, with solid Sc4C3 favoured", "100 to 325 °C": "no growth of Al3Sc, with solid C favoured", "350 °C": "no growth of Al3Sc, with solid C favoured; the co-reactant by itself, from the clean face, goes on depositing its own metal", "375 to 650 °C": "the cycles deposit an excess of the co-reactant's metal, with solid C favoured; the co-reactant by itself, from the clean face, goes on depositing its own metal"}}, "one_simulated_cycle": {"about": "Cycle 100 of rev-vdW-DF2's simulation at 400 °C, on each nm². Only the largest amounts are given.", "doses": [{"dose": "ScBr3", "gases_given_off_less_taken_up": {"CH3(g)": 1.1, "Al(CH3)3(g)": 0.0072}, "left_after_its_purge": {"Al*": 14, "C2*": 6.8, "Al(CH3)*": 3.5, "C*": 0.18}, "change_in_solids": {"Al(s)": 1.1}}, {"dose": "Al(CH3)3", "gases_given_off_less_taken_up": {"CH3(g)": 4.4, "Al(CH3)3(g)": -1.8}, "left_after_its_purge": {"Al*": 14, "C2*": 6.8, "Al(CH3)*": 4.7, "C*": 0.18}, "change_in_solids": {"Al(s)": 0.72}}]}, "simulated_window_up_to_400_°C": {"rev-vdW-DF2": "none", "r²SCAN+rVV10": "none", "optB88-vdW": "none", "RPBE": "none", "agreement": "No functional has one.", "rev-vdW-DF2, if every adsorbate crowds every other": "none", "rev-vdW-DF2, if a metal atom can join or leave the film with one halogen, as at a kink": "none"}}